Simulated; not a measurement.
{"defect": "interstitial H", "place": "7.0 Å into the GaAs from interface 2, the (001) interface of Al₀.₂₅Ga₀.₇₅As under GaAs", "stack": "Al₀.₂₅Ga₀.₇₅As on GaAs(001)", "series": ["interstitial H in a stack of Al₀.₂₅Ga₀.₇₅As on GaAs(001), by its depth at interface 1, the (001) interface of GaAs under Al₀.₂₅Ga₀.₇₅As"], "model": "The clean cell has 192 atoms and is 11.3 × 11.3 Å in the plane. It repeats 18 Å of GaAs and 16 Å of Al₀.₂₅Ga₀.₇₅As, with no vacuum. The cell is a coherent (001) superlattice of 18 Å of GaAs and 16 Å of Al₀.₂₅Ga₀.₇₅As, with GaAs's r²SCAN lattice constant in the plane (a = 5.668 Å). An alloy is ordered, so that each site's four neighbours have their sublattice's mean composition, and its band edges differ somewhat from a random one's. The alloy's cation planes are in turn pure Ga and half Al, so its nearest Al lies 3.5 Å from interface 1 and 0.7 Å from interface 2. It was built from the ideal lattices, and r²SCAN relaxed its atoms and its period.", "method": "Plane-wave PAW DFT in our DFT code, with waves that fade out about a cutoff of 510 eV and end at 561, the one k-point (¼, ¼, ¼) and 0.01 eV of Gaussian smearing. The meta-GGA r²SCAN and the screened hybrid HSE06 each relaxed all the atoms, at a fixed lattice. The learned potential PET-MAD, which knows no charge, relaxed 74 starts near this site and proposed 30 forms. Rough neutral single points, and then the relaxed states' orbitals, suggested which charges could be stable with the Fermi level between about -0.3 and 1.5 eV on HSE06's scale below. No charge past ±4 was tried, nor past ±2 in a cell that differs from the clean one only by an O atom or an added H. r²SCAN relaxed the likeliest forms, and some that were built by rule, with the charge +1, 0 or −1. In each charge that it held, it also relaxed any new form among the lowest two that another learned potential found from those forms and 32 or more distortions. That search had two rounds, whose starts and forms are counted together, repeats included. The second had more and other distortions, and handed up to twice as many forms to r²SCAN. HSE06 relaxed the lowest of them and further starts, with the charge +1, 0 or −1. Each charge's lowest state was then solved again, in every functional, with a free spin and a search for lower electronic states. A charge counts only if it stays at the defect. Its periodic images are removed by this study's own solution of Komsa and Pasquarello's model, with a Gaussian charge and a fitted dipole between layers of calculated permittivity, lined up at the far atoms. As a check, HSE06 relaxed each state again in a cell of twice the area, without that search. A layer's band edges are calculated apart, in the same functional on a k-mesh, and lined up by the potential at its inner atoms. They are the bulk material's, and lack a thin layer's confinement, though a monolayer's are those of the lone sheet. A crystal's have r²SCAN's shift from spin–orbit coupling, which nothing else has, and a glass's lie in the tails of its bands. No energy has vibrations or temperature.", "known_errors": "Against 10 measured levels of dangling bonds at Si and SiC under SiO₂, HSE06 was 0.58 eV off on average (28% of the gap). That failed our check, as it did no better between like cases than predicting no change. On Si its +1/0 levels were on average 0.31 eV too low (28%), and its 0/−1 levels 0.13 eV too high (12%). On SiC those of a C adatom over a second-layer C, which may not be the measured centre, were 2.01 eV too high (62%). Against 46 measured levels of main-group defects in bulk crystals, placed in the middle of such stacks' channels, HSE06 gave a value for 43, and was 0.13 eV off on average (7% of the gap). That missed our marks, but beat predicting no change between like cases. Against 24 measured levels of transition metals placed likewise, HSE06 was 0.18 eV off on average (13% of the gap). That passed our check. Against 7 measured valence offsets of heterojunctions, HSE06 was 0.12 eV off on average (23% of their size). That missed our marks, but beat predicting no change between like cases. HSE06's isotropic hyperfine couplings were a median of 22% from 9 measured ones. That missed our marks, but beat predicting no change between like cases. A 4×4 k-mesh moved r²SCAN's formation energies of seven defects by up to 0.03 eV (about 1%) in a stack on Si that is 12 Å wide, and a Si vacancy's by 0.18 eV (about 5%) in one of 11 Å. The search for forms had one round unless the method says two, and it can miss a lower one, above all in a glass. After one round, a harder search put some charge over 0.1 eV lower in r²SCAN in 18 of 70 random defects, by 0.55 eV on average (19% of those formation energies) and up to 1.3. After two, a third round did so in 8 of 50 others, by 0.47 eV on average (23% of those formation energies) and up to 1.0. A state with fewer than two unpaired electrons had our DFT code's light search for lower electronic states, and its standard one lowered none of 180 such states. In 139 defects, VASP's r²SCAN levels on the same structures differed by 0.02 eV on average (0.8% of the first layer's HSE06 gap).", "notes": ["In charge −1 it lies 9.2 Å into the GaAs from interface 1, the (001) interface of GaAs under Al₀.₂₅Ga₀.₇₅As."], "conventions": "Edges, levels and orbitals count from each functional's own valence edge of GaAs, where that layer comes nearest to the defect. A formation energy has the Fermi level there, and exchanges atoms with H₂ molecules. Atoms keep their numbers in the clean stack. The near atoms' places count from the defect's centre, with z across the layers. Each is at its periodic image nearest that, so a bond may cross the cell's edge. An IAO charge is an atom's charge in our DFT code's intrinsic atomic orbitals. A distortion includes any shift of whole layers against each other, which so small a cell can exaggerate.", "band_edges_eV": {"HSE06": {"GaAs": {"valence": 0.0, "conduction": 1.25}, "Al₀.₂₅Ga₀.₇₅As": {"valence": -0.14, "conduction": 1.44}}, "HISS": {"GaAs": {"valence": 0.0, "conduction": 1.62}, "Al₀.₂₅Ga₀.₇₅As": {"valence": -0.15, "conduction": 1.8}}, "TASK": {"GaAs": {"valence": 0.0, "conduction": 1.56}, "Al₀.₂₅Ga₀.₇₅As": {"valence": -0.16, "conduction": 1.76}}, "r²SCAN": {"GaAs": {"valence": 0.0, "conduction": 0.85}, "Al₀.₂₅Ga₀.₇₅As": {"valence": -0.14, "conduction": 1.06}}, "G₀W₀ from HSE06, in the bulk crystal, on HSE06's scale, with no like correction to the defect's levels": {"known_error": "G₀W₀'s edges aren't shown to be better than the hybrids'. It has no vertex terms or vibrations, its gap of Si is 1.41 eV, or 26% over the 1.12 measured at room temperature, and a start from r²SCAN made seven crystals' gaps 6 to 15% narrower.", "GaAs": {"valence": -0.58, "conduction": 0.91}, "Al₀.₂₅Ga₀.₇₅As": {"valence": -0.73, "conduction": 1.12}}}, "lowest held charges as the Fermi level rises through the gap of GaAs": {"HSE06": ["+1", "−1"], "HISS": ["+1", "−1"], "TASK": ["+1", "−1"], "r²SCAN": ["+1", "−1"]}, "charge_transition_levels": [{"charges": "+1/0", "eV": {"HSE06": 1.24, "HISS": 1.43, "TASK": 1.22, "r²SCAN": 0.96}, "against GaAs": {"in the gap": ["HSE06", "HISS", "TASK"], "over the conduction edge": ["r²SCAN"]}, "in_HSE06": {"both_charges_can_be_the_lowest": false, "mass_weighted_distortion_angstrom_root_u": 2.9, "from the edges of GaAs, eV": {"over_valence": 1.24, "under_conduction": 0.01}, "from the edges of Al₀.₂₅Ga₀.₇₅As, eV": {"over_valence": 1.37, "under_conduction": 0.2}, "at the fixed atoms of charge +1": {"vertical_level_eV": 1.47, "relaxation_energy_eV": 0.24}, "at the fixed atoms of charge 0": {"vertical_level_eV": 0.88, "relaxation_energy_eV": 0.36}, "eV in a cell of twice the area": 1.29}}, {"charges": "+1/−1", "eV": {"HSE06": 0.8, "HISS": 1.03, "TASK": 0.78, "r²SCAN": 0.59}, "against GaAs": {"in the gap": ["HSE06", "HISS", "TASK", "r²SCAN"]}, "in_HSE06": {"both_charges_can_be_the_lowest": true, "mass_weighted_distortion_angstrom_root_u": 10.7, "note": "The two charges differ in their bonds, so the distortion and any relaxation energy include that rebonding, which may have a barrier.", "from the edges of GaAs, eV": {"over_valence": 0.8, "under_conduction": 0.45}, "from the edges of Al₀.₂₅Ga₀.₇₅As, eV": {"over_valence": 0.94, "under_conduction": 0.63}, "eV in a cell of twice the area": 0.81}}, {"charges": "0/−1", "eV": {"HSE06": 0.37, "HISS": 0.62, "TASK": 0.34, "r²SCAN": 0.23}, "against GaAs": {"in the gap": ["HSE06", "HISS", "TASK", "r²SCAN"]}, "in_HSE06": {"both_charges_can_be_the_lowest": false, "mass_weighted_distortion_angstrom_root_u": 10.7, "note": "The two charges differ in their bonds, so the distortion and any relaxation energy include that rebonding, which may have a barrier.", "from the edges of GaAs, eV": {"over_valence": 0.37, "under_conduction": 0.88}, "from the edges of Al₀.₂₅Ga₀.₇₅As, eV": {"over_valence": 0.5, "under_conduction": 1.07}, "eV in a cell of twice the area": 0.32}}], "U = E(q+1) + E(q−1) − 2E(q), in eV, by q": {"0": {"HSE06": -0.87, "HISS": -0.81, "TASK": -0.87, "r²SCAN": -0.73}}, "charge_states": [{"charge": "+1", "formation_energy_eV": {"HSE06": 0.82, "HISS": 0.65, "r²SCAN": 0.99}, "in_HSE06": {"net_spin_moment_mu_B": 0, "atoms": [{"atom": "H193", "bonds_angstrom": {"As37": 1.527, "Ga46": 1.883}, "bond_angles_degrees": [178.7], "iao_charge": -0.05}, {"atom": "As37", "bonds_angstrom": {"H193": 1.527, "Ga43": 2.47, "Ga28": 2.47, "Ga29": 2.47}, "bond_angles_degrees": [101.7, 101.8, 101.8, 115.9, 115.9, 116.1], "iao_charge": 0.11, "iao_charge_in_the_clean_stack": -0.08}, {"atom": "Ga46", "bonds_angstrom": {"H193": 1.883, "As54": 2.404, "As49": 2.404, "As34": 2.405}, "bond_angles_degrees": [96.0, 97.8, 97.9, 118.2, 118.2, 118.9], "iao_charge": 0.2, "iao_charge_in_the_clean_stack": 0.08}], "new_bonds_angstrom": {"As37–H193": 1.53, "Ga46–H193": 1.88}, "broken_bonds_angstrom": {"As37–Ga46": 3.41}, "largest_move_of_a_host_atom_angstrom": {"within 5 Å": 0.57, "beyond": 0.08}, "included_correction_for_periodic_images_eV": 0.04, "near_atoms_angstrom": {"H193": [0.01, -0.01, 0.01], "As37": [0.89, -0.9, -0.86], "Ga46": [-1.06, 1.06, 1.13], "Ga28": [2.18, 0.78, -2.14], "Ga29": [-0.78, -2.18, -2.14], "Ga43": [2.17, -2.17, 0.83], "As34": [-2.21, 2.21, -0.65], "As54": [0.7, 2.22, 2.27], "As49": [-2.22, -0.71, 2.27], "As22": [0.68, 2.16, -3.48], "As17": [-2.16, -0.68, -3.48], "As36": [3.51, 2.16, -0.63], "As33": [-2.16, -3.52, -0.63], "Ga30": [-0.72, 3.59, -2.06], "Ga26": [-3.59, 0.71, -2.06], "As51": [3.51, -0.67, 2.22], "As53": [0.66, -3.51, 2.22]}}, "change of HSE06's formation energy in a cell of twice the area, eV": 0.02, "higher_forms_without_the_electronic_search": {"r²SCAN": [{"eV_higher": 0.05, "net_spin_moment_mu_B": 0, "new_bonds_angstrom": {"Ga41–H193": 1.84, "As49–H193": 1.54}, "broken_bonds_angstrom": {"Ga41–As49": 3.38}}, {"eV_higher": 0.48, "net_spin_moment_mu_B": 0, "new_bonds_angstrom": {"As49–H193": 1.51}, "broken_bonds_angstrom": {"As49–Ga58": 3.07}}]}}, {"charge": "0", "formation_energy_eV": {"HSE06": 2.05, "HISS": 2.08, "r²SCAN": 1.94}, "in_HSE06": {"net_spin_moment_mu_B": 1, "atoms": [{"atom": "H193", "bonds_angstrom": {"Ga46": 1.671, "As37": 1.705}, "bond_angles_degrees": [177.2], "iao_charge": -0.07}, {"atom": "As37", "bonds_angstrom": {"H193": 1.705, "Ga43": 2.416, "Ga29": 2.425, "Ga28": 2.426}, "bond_angles_degrees": [97.9, 98.0, 99.5, 117.9, 117.9, 117.9], "iao_charge": -0.02, "iao_charge_in_the_clean_stack": -0.08}, {"atom": "Ga46", "bonds_angstrom": {"H193": 1.671, "As34": 2.42, "As54": 2.429, "As49": 2.429}, "bond_angles_degrees": [101.4, 103.9, 104.0, 114.9, 115.1, 115.1], "iao_charge": 0.06, "iao_charge_in_the_clean_stack": 0.08}], "new_bonds_angstrom": {"As37–H193": 1.71, "Ga46–H193": 1.67}, "broken_bonds_angstrom": {"As37–Ga46": 3.38}, "largest_move_of_a_host_atom_angstrom": {"within 5 Å": 0.56, "beyond": 0.1}, "hirshfeld_spins": {"As37": 0.33, "Ga46": 0.19, "H193": 0.05}, "hyperfine_couplings_MHz": [{"atom": "Ga46", "isotope": "Ga-69", "isotropic": 1050.8, "principal_values": [985.9, 986.2, 1180.2]}, {"atom": "As37", "isotope": "As-75", "isotropic": 304.0, "principal_values": [177.2, 178.0, 556.9]}, {"atom": "As34", "isotope": "As-75", "isotropic": 70.5, "principal_values": [62.7, 65.7, 83.2]}, {"atom": "As54", "isotope": "As-75", "isotropic": 31.7, "principal_values": [23.0, 24.9, 47.2]}], "localised_orbitals": [{"eV": 0.93, "spin": "up", "filling": 1.0, "share_on_the_near_atoms": 0.71, "largest_shares": {"As37": 0.27, "H193": 0.15, "Ga46": 0.12}}], "included_correction_for_periodic_images_eV": 0.0, "near_atoms_angstrom": {"H193": [0.0, 0.0, 0.0], "Ga46": [-0.95, 0.95, 1.0], "As37": [1.0, -1.0, -0.95], "Ga28": [2.19, 0.74, -2.14], "Ga29": [-0.75, -2.19, -2.14], "Ga43": [2.17, -2.17, 0.81], "As34": [-2.22, 2.22, -0.62], "As54": [0.66, 2.23, 2.28], "As49": [-2.23, -0.66, 2.28], "As22": [0.68, 2.15, -3.46], "As17": [-2.15, -0.68, -3.46], "As36": [3.5, 2.16, -0.62], "As33": [-2.16, -3.5, -0.62], "Ga30": [-0.74, 3.57, -2.03], "Ga26": [-3.58, 0.74, -2.03], "As51": [3.49, -0.66, 2.21], "As53": [0.66, -3.49, 2.21]}}, "change of HSE06's formation energy in a cell of twice the area, eV": 0.07, "higher_forms_without_the_electronic_search": {"HSE06": [{"eV_higher": 0.07, "net_spin_moment_mu_B": 1, "new_bonds_angstrom": {"As49–H193": 1.62}}], "r²SCAN": [{"eV_higher": 0.1, "net_spin_moment_mu_B": 1, "new_bonds_angstrom": {"Ga41–H193": 1.65, "As49–H193": 1.73}, "broken_bonds_angstrom": {"Ga41–As49": 3.39}}, {"eV_higher": 0.15, "net_spin_moment_mu_B": 1, "new_bonds_angstrom": {"As37–H193": 1.62}}, {"eV_higher": 0.2, "net_spin_moment_mu_B": 1, "new_bonds_angstrom": {"Ga61–H193": 1.83}}]}}, {"charge": "−1", "formation_energy_eV": {"HSE06": 2.42, "HISS": 2.7, "r²SCAN": 2.17}, "in_HSE06": {"net_spin_moment_mu_B": 0, "atoms": [{"atom": "H193", "bonds_angstrom": {"Ga61": 1.668}, "iao_charge": -0.19}, {"atom": "Ga61", "bonds_angstrom": {"H193": 1.668, "As49": 2.435, "As53": 2.436, "As65": 2.437}, "bond_angles_degrees": [86.9, 86.9, 87.9, 119.6, 119.7, 120.0], "iao_charge": 0.08, "iao_charge_in_the_clean_stack": 0.08}, {"atom": "As69", "bonds_angstrom": {"Ga78": 2.438, "Ga75": 2.439, "Ga60": 2.444}, "bond_angles_degrees": [103.5, 103.5, 104.0], "iao_charge": -0.15, "iao_charge_in_the_clean_stack": -0.08}], "new_bonds_angstrom": {"Ga61–H193": 1.67}, "broken_bonds_angstrom": {"Ga61–As69": 2.89}, "largest_move_of_a_host_atom_angstrom": {"within 5 Å": 0.68, "beyond": 0.12}, "included_correction_for_periodic_images_eV": 0.03, "near_atoms_angstrom": {"As37": [0.68, -0.67, -0.62], "Ga46": [-0.73, 0.78, 0.78], "Ga29": [-0.74, -2.09, -2.04], "Ga28": [2.1, 0.74, -2.04], "Ga43": [2.14, -2.08, 0.78], "As34": [-2.15, 2.18, -0.65], "As49": [-2.2, -0.57, 2.17], "As54": [0.7, 2.16, 2.22], "As17": [-2.15, -0.67, -3.46], "As22": [0.68, 2.15, -3.47], "As33": [-2.15, -3.5, -0.63], "As36": [3.52, 2.16, -0.63], "Ga26": [-3.58, 0.74, -2.03], "Ga30": [-0.73, 3.58, -2.06], "As51": [3.51, -0.65, 2.22], "Ga61": [-1.13, -2.48, 3.23], "As53": [0.79, -3.55, 2.17], "Ga60": [2.03, 0.67, 3.69], "H193": [-2.09, -3.44, 2.25], "As69": [0.53, -0.82, 4.91], "Ga78": [-0.68, 0.68, 6.4], "As65": [-2.19, -3.55, 5.15], "Ga75": [2.03, -2.04, 6.4]}}, "change of HSE06's formation energy in a cell of twice the area, eV": 0.03, "higher_forms_without_the_electronic_search": {"r²SCAN": [{"eV_higher": 0.78, "net_spin_moment_mu_B": 0, "new_bonds_angstrom": {"As49–H193": 1.69}}, {"eV_higher": 1.03, "net_spin_moment_mu_B": 0, "new_bonds_angstrom": {"Ga46–H193": 1.54}, "broken_bonds_angstrom": {"As37–Ga46": 3.76}}]}}], "agreement_of_the_functionals": {"formation_energies_of_one_sign": "3 of 3"}, "run_times": ["r²SCAN relaxation in our DFT code (192 atoms): 116 s on 16 vCPUs (AMD EPYC).", "search of the defect's forms with the learned potential PET-MAD, 2 runs (193 atoms): 236 to 261 s each on 16 vCPUs (AMD EPYC).", "r²SCAN single point with a search for lower states in our DFT code (192 atoms): 127 s on 32 vCPUs (AMD EPYC).", "r²SCAN rough single points on the proposed forms in our DFT code, 5 runs (193 atoms): 205 to 320 s each on 16 vCPUs (AMD EPYC 9755).", "r²SCAN relaxation in our DFT code, 30 runs (193 atoms): 12 to 27 s each on one H100.", "relaxations with a learned potential, and not DFT, 6 runs (193 atoms): 4 to 14 s each on one shared H100.", "r²SCAN single point with a search for lower states in our DFT code, 3 runs (193 atoms): 15 to 23 s each on one H100.", "HSE06 relaxation in our DFT code (192 atoms): 215 s on 32 vCPUs (AMD EPYC).", "HSE06 single point with a search for lower states in our DFT code, 6 runs (192 to 193 atoms): 54 to 79 s each on one H100.", "HSE06 relaxation in our DFT code, 7 runs (193 to 385 atoms): 20 to 120 s each on one H100.", "HISS single point with a search for lower states in our DFT code, 4 runs (192 to 193 atoms): 70 to 86 s each on one H100.", "TASK single point with a search for lower states in our DFT code, 3 runs (193 atoms): 16 to 22 s each on one H100.", "TASK single point with a search for lower states in our DFT code (192 atoms): 129 s on 32 vCPUs (AMD EPYC).", "HSE06 relaxation in our DFT code (384 atoms): 46 s on one H200."]}